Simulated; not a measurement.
{"formula": "SrTi(BO3)2", "space_group": "R-3", "property": "Seebeck coefficient against doping and temperature", "of": {"carriers": "holes"}, "method": {"name": "Boltzmann equation at a constant relaxation time, on r²SCAN's bands with spin–orbit coupling", "program": "The DFT code and BoltzTraP2 26.3.1", "known_error": "In our only tests with gaps over 1 eV in r²SCAN, on three oxides and TiCoSb, whose gaps reach 2.2 eV, it fell short of all 14 measured coefficients, typically by a third."}, "notes": ["BoltzTraP2 interpolated the bands from 145 k-points that symmetry leaves distinct, and misses further points near the edges by about 1 meV.", "Each mass is that of one parabolic band with as many holes and the same conductivity or Seebeck coefficient.", "The values without an axis are for grains of all orientations side by side.", "While one sign of carrier conducts, the coefficient depends on how the relaxation time changes with energy, and not on its length. The second set of values has scattering in proportion to the density of states, which in doped crystals missed measurements by more, nearly always falling short, and sometimes had the wrong sign.", "Doping only moves the Fermi level in the static crystal's bands, which is crude at 10²¹ per cm³. Phonon drag and polarons are left out, and whether the crystal can be so doped or so heated isn't calculated.", "The remaining notes are on the crystal's structure and ground state.", "In a wide-gap oxide of Ti, V, Nb, Ta, Mo or W, the gap in r²SCAN is typically 0 to 15% below the measured edge of absorption, by our tests."], "caution": "Some of these results are doubtful; see the notes after them.", "values": {"net_doping_per_cm3": [1e+18, 1e+19, 1e+20, 1e+21], "seebeck_coefficient_microvolt_per_K": {"300 K": [717, 519, 324, 154], "600 K": [813, 614, 417, 223], "900 K": [850, 652, 454, 256]}, "seebeck_coefficient_with_scattering_by_density_of_states_microvolt_per_K": {"300 K": [635, 437, 242, 67], "600 K": [744, 546, 349, 160], "900 K": [803, 605, 407, 213]}, "seebeck_coefficient_by_axis_microvolt_per_K": {"a": {"300 K": [718, 520, 325, 154], "600 K": [814, 615, 418, 224], "900 K": [851, 652, 454, 256]}, "c": {"300 K": [715, 517, 322, 150], "600 K": [808, 609, 412, 218], "900 K": [847, 648, 450, 253]}}, "conductivity_over_relaxation_time_1e18_per_ohm_m_s": {"300 K": [0.012, 0.12, 1.2, 9.7], "600 K": [0.0069, 0.069, 0.68, 6.2], "900 K": [0.0048, 0.048, 0.47, 4.5]}, "conductivity_over_relaxation_time_by_axis_1e18_per_ohm_m_s": {"a": {"300 K": [0.015, 0.15, 1.5, 12], "600 K": [0.0086, 0.086, 0.86, 7.8], "900 K": [0.006, 0.06, 0.6, 5.6]}, "c": {"300 K": [0.006, 0.06, 0.58, 4.8], "600 K": [0.0033, 0.033, 0.33, 3.0], "900 K": [0.0023, 0.023, 0.22, 2.1]}}, "fermi_level_below_the_valence_band_top_eV": {"300 K": [-0.15, -0.09, -0.03, 0.04], "600 K": [-0.38, -0.26, -0.14, -0.01], "900 K": [-0.63, -0.45, -0.27, -0.08]}, "conductivity_mass_in_electron_masses": {"300 K": [2.4, 2.4, 2.4, 2.9], "600 K": [4.1, 4.1, 4.1, 4.5], "900 K": [5.9, 5.9, 6.0, 6.3]}, "seebeck_mass_in_electron_masses": {"300 K": [5.7, 5.7, 5.7, 6.3], "600 K": [5.9, 5.9, 5.9, 5.9], "900 K": [5.3, 5.3, 5.3, 5.1]}, "highest_power_factor_over_relaxation_time_1e10_W_per_m_K2_s": {"300 K": 23, "600 K": 31, "900 K": 29}, "doping_at_that_power_factor_per_cm3": {"300 K": 1e+21, "600 K": 1e+21, "900 K": 1e+21}, "seebeck_coefficient_at_that_power_factor_microvolt_per_K": {"300 K": 154, "600 K": 223, "900 K": 256}, "gap_of_these_bands_eV": 3.48}, "structure": {"cell": {"a": 4.916, "c": 16.144}, "sites": [["Sr", "3a", 0, 0, 0], ["Ti", "3b", 0, 0, 0.5], ["B", "6c", 0, 0, 0.2352], ["O", "18f", 0.026, 0.4291, 0.9045]], "relaxed_in": "r²SCAN", "starting_structure": "a calculated one, made by putting other elements into a structure from the Materials Project or the Crystallography Open Database and relaxing it with the learned potential PET-OMat"}, "ground_state": {"method": "r²SCAN", "program": "dft", "energy_above_hull_meV_per_atom": 8, "magnetic_order": "none"}, "notes_on_the_results": {"notes": ["The bands have a gap of 3.48 eV, against a gap of 3.48 eV without spin–orbit coupling.", "Within 0.3 eV of their top, the valence bands have maxima at the zone-boundary point k = (0, 0.5, 1) (3 valleys), at the zone-boundary point k = (0, 0, 1.5) (one valley, 0.08 eV lower) and at a point near k = (0.19, −0.17, 0.32) (6 valleys, 0.21 eV lower). Here k is in the reciprocal axes of the conventional cell. Valleys with a barrier of under 15 meV between them count as one.", "The highest power factor is sought among the dopings of 10¹⁷ to 10²¹ per cm³ that give the coefficient the carriers' own sign, and leave the Fermi level within 0.5 eV of the gap. At 300, 600 and 900 K it is still rising at one of those limits."]}, "run_times": {"this_property": ["r²SCAN+SOC single point with band energies, 2 runs (10 atoms, 98 k-points): 5 s (bands at 74 k-points) and 22 s (bands at 111 k-points) on 16 vCPUs.", "BoltzTraP2, band interpolation and Boltzmann transport (10 atoms, 11 bands, 145 irreducible k-points): 10 s on 4 vCPUs (AMD EPYC).", "BoltzTraP2, band interpolation and search for valleys (10 atoms, 11 bands, 145 irreducible k-points): 4 s on 4 vCPUs (AMD EPYC).", "Together these used 8.1 vCPU-minutes."]}}